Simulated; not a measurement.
{"fragment": "MoCl4", "formula": "MoCl4", "covered_by": "Mo*, 24 in the cell, or 19.4 a nm²", "face": "tetragonal MoSi₂(112)", "about": "Part of a network of reactions for the thermal atomic layer deposition of MoSi2 on itself. The slab was cut from the crystal at rev-vdW-DF2's lattice (a = 3.215, c = 7.867 Å), and is 8.3 Å thick, with its lowest 57% of atoms held and Si outermost. In rev-vdW-DF2 it had the lowest surface energy of 19 endings of 9 low-index faces that aren't polar, each in its smallest cell, at chemical potentials midway between those of the film's equilibria with its two neighbouring solids. In rev-vdW-DF2's tests of this slab with Cl, CO and an adatom, a finer k-mesh than the energies' moved an energy of adsorption by up to 0.02 eV (1.8%), a wider cell (where the site was the same) by 0.03 eV (2.3%), and more held layers by 0.09 eV (7.4%), where the percentages are of those energies' mean size. Its outer atoms shift off their symmetric places, in patterns that lie within 0.02 eV a cell of one another. The film is taken to be this form of the crystal, though it may grow in another, or be amorphous.", "method": "Plane-wave PAW DFT in our DFT code. rev-vdW-DF2 made the structures and vibrations, from starts that learned potentials proposed, and r²SCAN+rVV10, optB88-vdW and RPBE are single points on those structures. optB88-vdW is close kin to rev-vdW-DF2, so their agreement shows little. RPBE has no dispersion, so it binds large fragments too weakly, to the slab and to each other. A star marks what is adsorbed. Energies are electronic, with no zero-point energy unless they say so. PET-MAD ran with D3 dispersion. The slab is Mo24Si60, with its lowest 48 atoms held, in a cell of 1.24 nm² by 27.5 Å, with a dipole correction. Its k-mesh is 2×2 shifted for structures and 3×3 for energies, which are extrapolated from a Gaussian smearing of 0.2 eV. Each energy had a search for lower electronic states. rev-vdW-DF2's also tested for a magnet, and the other methods have spin only where it found one. In a bond or a structure the slab's atoms are marked (s) and the layer's (l), and z is from the slab's highest atom under the layer alone. Atoms count as bonded within 1.22 times the sum of their covalent radii plus 0.1 Å, and hollows of different stacking aren't told apart. Wavenumbers are with the slab held still, so by the reduced mass the stretch of a bond to one of its atoms is too low, by up to about half where that atom is much the lighter. The layer is held still too, so the stretch of a heavy atom's bond to one of its light atoms can be several times too low. The layer serves as the surface. Its atoms stay near their places in the lowest arrangement found in which all touch the slab, and none of the slab's moves by over about 1.8 Å. Each energy is taken against that layer alone. Whatever the equation names is added to the whole layer. Whether such a layer would form, or last at a process's temperature, isn't tested here.", "the_layer_alone_in_rev-vdW-DF2": {"copies_by_their_bonds": {"Mo to 1 Si": 9, "Mo to 2 Mo and 5 Si": 6, "Mo to 1 Mo and 2 Si": 3, "Mo to 1 Mo and 3 Si": 3, "Mo to 2 Si": 3}, "contacts_of_bonding_length_between_copies": {"Mo–Mo": 73}}, "known_errors": ["Against 9 binding energies of H, O and small molecules on Ru, Rh and Ir, derived from measurements, the mean absolute error was 0.33 eV (29% of the mean size) in rev-vdW-DF2, 0.49 (43%) in r²SCAN+rVV10, 0.33 (29%) in optB88-vdW and 0.29 (25%) in RPBE. In rev-vdW-DF2, all of them were too strong. RPBE's error is mostly that of NH₃ and two alkanes, which it binds too weakly or not at all. In rev-vdW-DF2, 7 differences between them of over 0.2 eV (0.61 on average) were 25% off, and 100% had the right sign. So rev-vdW-DF2 missed our pass mark (0.2 eV and 25%, with differences under 50% off and 85% right in sign). Trends between faces are barely tested. No measured case had a halogen, a precursor or a large ligand, or was on Mo or a compound.", "In all 26 whole reactions that were checked against tabulated enthalpies (of metal halides, carbonyls and RuO₄), all four methods put the way from the gaseous precursor to the film too far uphill, by a mean 1.6 to 1.9 eV a molecule (47% to 57% of the mean size). Their spread doesn't show this error, and how it's shared among the steps is unknown.", "That check is of clean faces. Among spectators only two values were checked, water's binding among O on Ru and CO's barrier to burning among O on Rh (with 0.44 of a layer, against the measured 0.5), and the mean absolute error was 0.18 eV (20% of the mean size) in rev-vdW-DF2, 0.33 (37%) in r²SCAN+rVV10, 0.18 (21%) in optB88-vdW and 0.27 (30%) in RPBE. These are too few for a pass.", "A lower arrangement may exist. A fragment that is no step's reactant has seldom had such a start.", "Of 161 random states and tops on covered faces, a search twice as long from another seed found one lower by over 0.1 eV for 29 (18%), by 1.12 eV at most, and only a higher one for 25. It found one for 1 of the 2 that had none.", "In 14 random cases with no spin in the narrower cells, VASP's r²SCAN+rVV10 gave the saddles' heights over their two ends within 0.008 eV of this program's on average (1.0% of their mean size), and 0.04 eV at worst."], "search": "The learned potential PET-MAD relaxed 112 starts, and then 96 changes to the lowest. The starts brought the free molecule down onto the layer, and as that could bond its centre to the surface, 72 more were docked. Another learned potential relaxed the lowest again, with more starts. DFT relaxed 5 of the proposed structures.", "reaction": "MoCl4(g) → MoCl4*", "its_energy_eV": {"covered": {"rev-vdW-DF2": -7.44, "r²SCAN+rVV10": -7.98, "optB88-vdW": -7.45, "RPBE": -5.74, "range": "2.24 eV, 31% of their mean size (0.54 eV without RPBE)", "signs": "agree"}}, "in_rev-vdW-DF2": {"bonded": "Mo to 3 Mo; Cl to 1 Mo (×4)", "bonds_to_the_slab_Å": {"Mo1–Mo(l)": [2.3, 3.31, 3.4], "Cl2–Mo(l)": [2.43], "Cl3–Mo(l)": [2.41], "Cl4–Mo(l)": [2.4], "Cl5–Mo(l)": [2.42]}, "own_bonds_Å": {"Mo1–Cl2": 2.48, "Mo1–Cl3": 2.47, "Mo1–Cl4": 2.47, "Mo1–Cl5": 2.48}, "bader_charge_e": -1.32, "bader_charges_e": {"Mo1": 0.97, "Cl2": -0.57, "Cl3": -0.58, "Cl4": -0.57, "Cl5": -0.57}, "work_function_eV": {"the_layer_alone": 4.26, "with_it": 4.64}, "moment_of_the_cell_μB": 0.94, "wavenumbers_cm-1": "51 58 66 116 123 132 199 203 222 233 243 252 268 271 278", "structure_Å": "Mo1 0.00 0.00 4.35; Cl2 2.43 -0.09 4.82; Cl3 -2.41 0.07 4.86; Cl4 -0.13 -2.37 5.00; Cl5 0.07 2.43 4.83; Mo(l) 0.25 0.11 2.06; Mo(l) -0.26 2.70 2.45; Mo(l) -0.61 -2.93 2.72; Mo(l) 2.87 -0.60 2.48; Mo(l) -2.98 -0.45 2.58"}, "notes": ["So that value says nothing of the layer's effect, and isn't given."], "doubts": ["Some of these results are doubtful; see the notes after them."], "notes_on_the_results": {"doubts": ["In rev-vdW-DF2 4 of 5 starts of MoCl4* didn't stay as they were. The lowest of those became MoCl2* + 2 Cl*, 1.33 eV below the given state, which may be short-lived.", "On PET-MAD 87 of 112 starts of MoCl4* broke up, so it may split as it lands. Its state is only the lowest that stayed whole."]}, "run_times": ["a search for a fragment's layers with the learned potential PET-MAD (112 atoms): 2,851 s on 16 vCPUs (AMD EPYC).", "anneals by molecular dynamics, and relaxations with a learned potential, and not DFT (108 atoms): 99 s on one shared H100.", "relaxations with a learned potential, and not DFT, 2 runs (108 to 113 atoms): 1 to 36 s each on one shared H100.", "rev-vdW-DF2 relaxation of a slab in our DFT code, 10 runs (108 to 113 atoms): 116 to 2,115 s each on 16 vCPUs (AMD EPYC, Intel Xeon).", "rev-vdW-DF2 single point on a slab in our DFT code, with a search for lower electronic states, 3 runs (108 atoms): 69 to 436 s each on 16 vCPUs (AMD EPYC, Intel Xeon).", "a search for a fragment's poses with the learned potential PET-MAD (113 atoms): 1,856 s on 16 vCPUs (Intel Xeon).", "r²SCAN+rVV10 single point on a slab in our DFT code, with a search for lower electronic states (108 atoms): 256 s on 16 vCPUs (AMD EPYC).", "optB88-vdW single point on a slab in our DFT code, with a search for lower electronic states (108 atoms): 135 s on 16 vCPUs (Intel Xeon).", "RPBE single point on a slab in our DFT code, with a search for lower electronic states (108 atoms): 173 s on 16 vCPUs (Intel Xeon).", "rev-vdW-DF2 single point on a slab in our DFT code, with a search for lower electronic states (113 atoms): 189 s on 32 vCPUs (AMD EPYC).", "rev-vdW-DF2 force constants of an adsorbate by finite differences in our DFT code (113 atoms): 1,051 s on 16 vCPUs (AMD EPYC).", "r²SCAN+rVV10 single point on a slab in our DFT code, with a search for lower electronic states (113 atoms): 1,490 s on 32 vCPUs (AMD EPYC).", "optB88-vdW single point on a slab in our DFT code, with a search for lower electronic states (113 atoms): 885 s on 32 vCPUs (Intel Xeon).", "RPBE single point on a slab in our DFT code, with a search for lower electronic states (113 atoms): 203 s on 32 vCPUs (AMD EPYC)."]}